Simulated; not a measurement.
{"formula": "Ru2Ge3", "space_group": "P-4c2", "property": "relaxed structure and ground state", "method": {"name": "r²SCAN+D4", "program": "dft", "in_general": "The crystal is relaxed with density functional theory in a plane-wave PAW code, using r²SCAN+D4, with spin. That is r²SCAN, a meta-GGA functional, with the D4 correction for dispersion forces. DFT starts from a learned potential's guess (PET-MAD or PET-OMat) where that lies near the starting structure, and from the starting structure too where the guess goes far. A few collinear magnetic orders are tried wherever a moment survives, and the relaxation keeps the starting symmetry unless such an order lowers it. All this is at 0 K, for perfectly ordered crystals, without zero-point energy, spin–orbit coupling or a Hubbard U. D4 adds an attraction between pairs of atoms, whose strength goes by their elements, their numbers of neighbours and their estimated charges, and a term for triples. For many elements the pairs' strength can change abruptly with the number of neighbours, which put steps of up to 40 meV per atom in the energies of their measured crystals as we scaled the cells. Such steps turned up with Be, Na, Mg, K, Ca, Cr, Mn, Fe, Co, Ni, Rb, Sr, Tc, Ru, Pd, In, Sn, Cs, Ba, Eu, Re, Os, Tl and Pb, though seldom with some of them. Smaller ones, of up to about 7 meV per atom, also turned up with some of the other elements, most often Mo and W."}, "notes": ["The dispersion term of r²SCAN+D4 can change abruptly with an atom's number of neighbours. As we scaled measured crystals' cells, this put steps of up to 19 meV per atom in the energies of some with Ru. We didn't check this crystal or its elements' references for such a step. One could make its cell and energy wrong."], "values": {"volume_Å3_per_atom": 15.14, "density_g_per_cm3": 9.22, "formation_energy_eV_per_atom": -0.34, "band_gap_eV": 0.45, "least_direct_gap_eV": 0.45, "magnetic_order": "none"}, "structure": {"cell": {"a": 5.722, "c": 9.247}, "sites": [["Ru", "2a", 0, 0, 0.25], ["Ru", "2d", 0.5, 0.5, 0], ["Ru", "4i", 0, 0.5, 0.1237], ["Ge", "4e", 0.3269, 0.3269, 0.25], ["Ge", "8j", 0.1511, 0.2827, 0.9142]], "relaxed_in": "r²SCAN+D4", "starting_structure": "a calculated one from the Materials Project", "before_relaxation": {"space_group": "P-4c2", "cell": {"a": 5.739, "c": 9.28}, "sites": [["Ru", "2a", 0, 0, 0.25], ["Ru", "2d", 0.5, 0.5, 0], ["Ru", "4i", 0, 0.5, 0.1235], ["Ge", "4e", 0.3267, 0.3267, 0.25], ["Ge", "8j", 0.1515, 0.2824, 0.9144]]}}, "notes_on_the_results": {"notes": ["Relaxed Ru₂Ge₃: space group P-4c2, 20 atoms in the primitive cell, 15.14 Å³ per atom, 9.22 g/cm³", "Neighbours: Ru1 has 6 Ge (4 at 2.38 and 2 at 2.65 Å) and 4 Ru at 3.09 Å. Ru2 has 8 Ge (4 at 2.48 and 4 at 2.70 Å) and 4 Ru at 3.08 Å. Ru3 has 8 Ge (6 at 2.42 to 2.59 and 2 at 3.08 Å) and 4 Ru (2 at 3.08 and 2 at 3.09 Å). Ge1 has 5 Ru (2 at 2.42, 1 at 2.65 and 2 at 2.70 Å) and 3 Ge (1 at 2.80 and 2 at 2.88 Å). Ge2 has 5 Ru (4 at 2.38 to 2.59 and 1 at 3.08 Å) and 4 Ge (1 at 2.88, 1 at 3.03 and 2 at 3.04 Å).", "Formation energy: −0.340 eV per atom, from hcp Ru (space group P6_3/mmc) and Ge (space group Fd-3m).", "Magnetism: no moments survive from a start with parallel spins.", "Band gap (r²SCAN+D4): 0.45 eV, direct, at Γ."]}, "run_times": {"this_calculation": ["r²SCAN+D4 single point, 2 runs (20 atoms): 23 s (128 k-points) and 29 s (36 k-points, spin-polarised) on 4 vCPUs (AMD EPYC).", "r²SCAN+D4 relaxation (20 atoms, 75 k-points, 5 steps): 13 s on 16 vCPUs (Intel Xeon).", "r²SCAN+D4 single point with band energies (20 atoms, 72 k-points, bands at 63 k-points): 43 s on 16 vCPUs (Intel Xeon).", "r²SCAN+D4 single point with band energies, 2 runs (20 atoms, 72 k-points): 17 s (bands at 5 k-points) and 21 s (bands at 13 k-points) on 4 vCPUs (AMD EPYC).", "Together these used 21 vCPU-minutes."]}}